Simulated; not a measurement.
{"formula": "Pr2CoPtO6", "space_group": "P2_1/c", "property": "Bader charges", "method": {"name": "r²SCAN+U (U = 2.3 eV on Co), with Bader's analysis of the density", "program": "our DFT code", "known_error": "In our tests on ten compounds of lanthanides with 4f in the core, our DFT code's charge on the lanthanide was 0.03 to 0.08 e higher than VASP's, and no other element's differed by more."}, "notes": ["A Bader charge is not an oxidation state: in a salt it's usually smaller, and in an alloy it also counts how the atoms share the space.", "Our own script averages the atoms' charges, and gives any maximum of the density on a bond between two like atoms of a non-metal or metalloid to those atoms.", "The values leave out spin–orbit coupling.", "The remaining notes are on the crystal's structure and ground state.", "Pr is calculated as trivalent, with its 4f electrons held in the core, so their moment and levels are left out. Its PAW file is pslibrary's, regenerated with an added f projector that was set by agreement with VASP.", "Pr's filled 4f level can really lie above the anions' bands, and narrow the gap greatly.", "VASP's runs for spin–orbit coupling didn't start from the ground state's filling of the orbitals, and with a U they may have ended in others.", "In our tests on oxides, the gap in r²SCAN with a U missed measured ones by 0.5 eV on average, and was about as often too wide as too narrow.", "The ground state's values with spin–orbit coupling are our DFT code's without it, plus the changes that VASP finds in r²SCAN+U, since our DFT code can't add it with our PAW files that hold 4f electrons in the core.", "r²SCAN+U can choose the wrong magnetic order, or give one to a crystal that really has none."], "values": {"mean_charges_e": {"Pr": 2.23, "Co": 1.41, "Pt": 1.5, "O": -1.23}, "mean_basin_volumes_Å3": {"Pr": 16.4, "Co": 8.7, "Pt": 12.2, "O": 11.9}}, "structure": {"cell": {"a": 5.492, "b": 5.784, "c": 9.585, "beta": 124.94}, "sites": [["Pr", "4e", 0.2671, 0.0617, 0.7501], ["Co", "2a", 0, 0, 0], ["Pt", "2d", 0.5, 0, 0.5], ["O", "4e", 0.1574, 0.0275, 0.2515], ["O", "4e", 0.2492, 0.6983, 0.0478], ["O", "4e", 0.3561, 0.2073, 0.0502]], "relaxed_in": "r²SCAN+U (U = 2.3 eV on Co)", "starting_structure": "a calculated one from the Open Quantum Materials Database"}, "ground_state": {"method": "r²SCAN+U", "program": "our DFT code", "energy_above_hull_meV_per_atom": 0, "magnetic_order_without_4f_moments": "antiferromagnetic"}, "run_times": {"this_property": ["Our DFT code, r²SCAN+U single point with Bader charges (40 atoms, 80 k-points, spin-polarised): 95 s on 16 vCPUs (AMD EPYC)."]}}